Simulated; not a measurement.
{"formula": "Zr4SnC2Bi", "space_group": "P-6m2", "property": "electric field gradients and quadrupole couplings", "method": {"name": "r²SCAN", "program": "dft", "known_error": "In our tests on 74 crystals, 83 quadrupole couplings of various elements lay typically 10% from the measured ones, and within 25% four times in five, though small ones can be far off."}, "notes": ["The gradients are for atoms at rest. Vzz is the tensor's principal value of largest size. A coupling is the size of eQVzz/h, for the isotope's tabulated quadrupole moment Q (Stone, IAEA, INDC(NDS)-0833, 2021, and for Bi arXiv:2503.19488). A site's number counts its element's sites in the structure's order. The gradients are calculated with harder PAW data than usual, which can change the gradients at elements other than Bi by about a tenth.", "Spin–orbit coupling is left out, which can move the gradients at and beside Sn and Bi. In our tests it moved some heavy elements' by next to nothing, and Bi's in Bi₂Se₃ by over half.", "At Zr1, Zr2, Sn and C, a coarser mesh of k-points may change the gradient by up to a quarter, or by 0.04 × 10²¹ V/m² where it is small."], "structure": {"cell": {"a": 3.422, "c": 14.567}, "sites": [["Zr", "2g", 0, 0, 0.3328], ["Zr", "2h", "1/3", "2/3", 0.1652], ["Sn", "1a", 0, 0, 0], ["C", "2i", "2/3", "1/3", 0.2496], ["Bi", "1d", "1/3", "2/3", 0.5]], "relaxed_in": "r²SCAN", "starting_structure": "a calculated one from the Open Quantum Materials Database"}, "values": {"sites": {"Zr1": {"Vzz_1e21_V_per_m2": 3.98, "asymmetry": 0.0, "isotope": "91Zr", "quadrupole_coupling_size_MHz": 17.0, "highest_NQR_line_MHz": 5.09}, "Zr2": {"Vzz_1e21_V_per_m2": 3.52, "asymmetry": 0.0, "isotope": "91Zr", "quadrupole_coupling_size_MHz": 15.0, "highest_NQR_line_MHz": 4.49}, "Sn": {"Vzz_1e21_V_per_m2": -34.2, "asymmetry": 0.0}, "C": {"Vzz_1e21_V_per_m2": 0.15, "asymmetry": 0.0}, "Bi": {"Vzz_1e21_V_per_m2": -53.7, "asymmetry": 0.0, "Vzz_axis": "along c", "isotope": "209Bi", "quadrupole_coupling_size_MHz": 548, "highest_NQR_line_MHz": 91.3}}}, "ground_state": {"method": "r²SCAN", "program": "dft", "energy_above_hull_meV_per_atom": 22, "magnetic_order": "none"}, "notes_on_the_results": {"notes": ["By Löwdin's projections, Bi's p orbital along the axis of Vzz holds 1.34 electrons, and the two across it 1.09 each on average. These counts move charge from anions to cations, so they compare only between sites with like neighbours, and to about 0.03 electron. In our tests such counts followed large changes of a gradient, but not always those of about 10%."]}, "run_times": {"this_property": ["r²SCAN single point with electric field gradients (8 atoms, 3,456 k-points, 800 eV cutoff): 41 s on 16 vCPUs (AMD EPYC).", "r²SCAN single point with electric field gradients (8 atoms, 1,805 k-points, 800 eV cutoff): 81 s on 4 vCPUs (AMD EPYC).", "r²SCAN single point (8 atoms, 900 k-points): 30 s on 4 vCPUs (AMD EPYC).", "Together these used 18 vCPU-minutes."]}}